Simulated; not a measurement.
{"formula": "Ca2Au3Sn", "space_group": "Fmmm", "property": "electric field gradients and quadrupole couplings", "method": {"name": "r²SCAN", "program": "dft", "known_error": "These runs use's own PAW data, which differ from the ground state's."}, "notes": ["The gradients are for atoms at rest. Vzz is the tensor's principal value of largest size. A coupling is the size of eQVzz/h, for the isotope's tabulated quadrupole moment Q (Stone, IAEA, INDC(NDS)-0833, 2021). A site's number counts its element's sites in the structure's order.", "Spin–orbit coupling is left out, which can move the gradients at and beside Au and Sn. In our tests it moved some heavy elements' by next to nothing, and Bi's in Bi₂Se₃ by over half."], "caution": "Some of these results are doubtful; see the notes after them.", "values": {"sites": {"Ca1": {"Vzz_1e21_V_per_m2": -0.2, "asymmetry": 0.3, "isotope": "43Ca", "quadrupole_coupling_size_MHz": 0.194, "highest_NQR_line_MHz": 0.041}, "Ca2": {"Vzz_1e21_V_per_m2": 0.34, "asymmetry": 0.71, "isotope": "43Ca", "quadrupole_coupling_size_MHz": 0.331, "highest_NQR_line_MHz": 0.067}, "Au1": {"Vzz_1e21_V_per_m2": 20.6, "asymmetry": 0.79, "Vzz_axis": "along a", "isotope": "197Au", "quadrupole_coupling_size_MHz": 273, "highest_NQR_line_MHz": 150}, "Au2": {"Vzz_1e21_V_per_m2": 31.0, "asymmetry": 0.55, "Vzz_axis": "along a", "isotope": "197Au", "quadrupole_coupling_size_MHz": 410, "highest_NQR_line_MHz": 215}, "Sn": {"Vzz_1e21_V_per_m2": 18.4, "asymmetry": 0.09}}}, "structure": {"cell": {"a": 7.226, "b": 9.443, "c": 16.425}, "sites": [["Ca", "8f", 0.25, 0.25, 0.25], ["Ca", "8g", 0.2379, 0, 0], ["Au", "8i", 0, 0, 0.1681], ["Au", "16m", 0, 0.248, 0.4165], ["Sn", "8i", 0, 0, 0.3346]], "relaxed_in": "r²SCAN", "starting_structure": "a calculated one from the Alexandria database"}, "ground_state": {"method": "r²SCAN", "program": "dft", "energy_above_hull_meV_per_atom": 58, "magnetic_order": "none"}, "notes_on_the_results": {"notes": ["By Löwdin's projections in the DFT code, Au1's d orbitals hold 9.69 electrons, and dxy + dx²−y² − (dxz + dyz)/2 − dz² is −0.03, with z along the axis of Vzz; Au2's d orbitals hold 9.71 electrons, and dxy + dx²−y² − (dxz + dyz)/2 − dz² is −0.06, with z along the axis of Vzz. These counts move charge from anions to cations, so they compare only between sites with like neighbours, and to about 0.03 electron. A positive imbalance makes Vzz more positive, but uneven p orbitals, which aren't counted, often outweigh it.", "The gradient at Au1 and Au2 is less sure than the known error says. Those of linear gold(I) were 11 to 38% too small, and those of square-planar gold(III) up to 1.9 mm/s off, most of all where the measured one is near zero.", "At Ca1, Ca2 and Sn, a coarser mesh of k-points may change the gradient by up to a quarter, or by 0.04 × 10²¹ V/m² where it is small."]}, "run_times": {"this_property": ["r²SCAN single point with electric field gradients (12 atoms, 720 k-points): 2.3 min on 4 vCPUs (Intel Xeon).", "r²SCAN single point with electric field gradients on a coarser k-mesh as a check (12 atoms, 320 k-points): 29 s on 4 vCPUs (Intel Xeon).", "r²SCAN single point (12 atoms, 320 k-points): 10 s on 16 vCPUs (AMD EPYC).", "Together these used 14 vCPU-minutes."]}}